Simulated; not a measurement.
{"formula": "NaTiVF6", "space_group": "C2/c", "property": "Bader charges", "method": {"name": "r²SCAN+U (U = 1.4 eV on Ti and 1 eV on V), with Bader's analysis of the density", "program": "our DFT code", "known_error": "In our tests on over 100 crystals, our DFT code's and VASP's mean charges of an element differed by 0.01 e in the median, and by about 0.3 e at most, in perchlorates, where our DFT code's match a calculation with all the electrons."}, "notes": ["A Bader charge is not an oxidation state: in a salt it's usually smaller, and in an alloy it also counts how the atoms share the space.", "Our own script averages the atoms' charges, and gives any maximum of the density on a bond between two like atoms of a non-metal or metalloid to those atoms.", "The remaining notes are on the crystal's structure and ground state.", "The crystal's structure is within 0.1 Å of space group P-31c.", "In our tests on five chlorides and bromides, the gap in r²SCAN with a U was up to 1.5 eV too narrow. We have tested no fluoride, whose gap may be several eV too narrow.", "r²SCAN+U can choose the wrong magnetic order, or give one to a crystal that really has none.", "With a U, an order of the d orbitals can distort a crystal far more than it really does."], "caution": "The crystal's structure or ground state is in some doubt; see the notes after the results.", "values": {"mean_charges_e": {"Na": 0.92, "Ti": 2.2, "V": 1.62, "F": -0.79}, "mean_basin_volumes_Å3": {"Na": 8.4, "Ti": 8.2, "V": 10.8, "F": 15.3}}, "structure": {"cell": {"a": 5.394, "b": 9.384, "c": 9.399, "beta": 90.25}, "sites": [["Na", "4a", 0, 0, 0], ["Ti", "4e", 0, 0.3339, 0.25], ["V", "4e", 0, 0.6691, 0.25], ["F", "8f", 0.1435, 0.4937, 0.3602], ["F", "8f", 0.1642, 0.181, 0.3601], ["F", "8f", 0.1846, 0.1732, 0.8632]], "relaxed_in": "r²SCAN+U (U = 1.4 eV on Ti and 1 eV on V)", "starting_structure": "a calculated one from the Alexandria database"}, "ground_state": {"method": "r²SCAN+U", "program": "our DFT code", "energy_above_hull_meV_per_atom": 38, "magnetic_order": "ferrimagnetic", "kind_of_order_is_decided_in_this_method": false}, "notes_on_the_results": {"notes": ["The remaining notes are on the crystal's structure and ground state.", "The crystal's relaxation began in space group P-31c with 18 atoms in the primitive cell, and didn't keep that symmetry.", "The magnetic order is undecided, since the lowest states are too close to rank with confidence."]}, "run_times": {"this_property": ["Our DFT code, r²SCAN+U single point with Bader charges (18 atoms, 160 k-points, spin-polarised): 40 s on 16 vCPUs (Intel Xeon)."]}}